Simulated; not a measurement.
{"formula": "V6PtGa", "space_group": "Amm2", "property": "orbital make-up of the electronic states", "method": {"name": "r²SCAN, with Löwdin's projections of the states", "program": "our DFT code", "known_error": "In our tests on 61 crystals, our DFT code and VASP agreed within 0.05 eV on a centre and 1 point on a share nine times in ten, but another choice of orbitals often changes a share by 10 to 60% of itself, and typically moves a centre by 0.1 eV, or by 0.3 for an early metal's d and 0.7 for a metal's p."}, "notes": ["Our DFT code projects the states on free atoms' orbitals, made orthogonal by Löwdin's method, and our own script averages over energy, so counts and shares are approximate.", "A shell's centre is the mean energy of the middle 80% of its filled states, over all its element's atoms, and its marks are the means around their 10% and 90% points. Its count includes its share of the bonds, so a formally empty shell has one too.", "Energies are from the Fermi level, and states are counted down to −12 eV, or −17 for V 3d, Ga 4s and Ga 4p. A shell may have gaps between its marks, so its centre is a mean and needn't be a level. Weight in a distant band can pull a mark far out, and the centre too.", "Densities of states are of both spins, and are converged to about 5%, except beside narrow peaks and in dips. Those at the Fermi level are averaged over about 0.1 eV, so beside a steep edge they take in its tail.", "The rest of the states lies in shells that aren't named, such as most elements' outer s, or in no orbital, as between the atoms. Most metals' empty p shells aren't projected on, so their neighbours' counts and shares take in part of that weight.", "These states are calculated without spin–orbit coupling, which would split Pt 5d.", "The remaining notes are on the crystal's structure and ground state.", "r²SCAN can give a metal moments that are too large, or that the real one lacks, and can choose the wrong order."], "caution": "The crystal's structure or ground state is in some doubt; see the notes after the results.", "structure": {"cell": {"a": 4.269, "b": 5.884, "c": 8.715}, "sites": [["V", "2a", 0, 0, 0], ["V", "2b", 0.5, 0, 0.2575], ["V", "4d", 0, 0.2484, 0.2457], ["V", "4e", 0.5, 0.2435, 0.0217], ["Pt", "2a", 0, 0, 0.4921], ["Ga", "2b", 0.5, 0, 0.7783]], "relaxed_in": "r²SCAN", "starting_structure": "a calculated one from the Alexandria database"}, "values": {"filled_shells": {"V 3d": {"electrons_per_atom": 3.9, "centre_eV": -1.63, "lower_mark_eV": -4.2, "upper_mark_eV": -0.5}, "Pt 5d": {"electrons_per_atom": 8.8, "centre_eV": -4.73, "lower_mark_eV": -5.3, "upper_mark_eV": -2.6}, "Ga 4s": {"electrons_per_atom": 1.2, "centre_eV": -7.36, "lower_mark_eV": -8.6, "upper_mark_eV": -3.6}, "Ga 4p": {"electrons_per_atom": 2.8, "centre_eV": -3.02, "lower_mark_eV": -5.6, "upper_mark_eV": -0.9}}, "states_at_the_fermi_level_per_eV_per_atom": 0.8, "mean_states_per_eV_per_atom_in_ranges_from_the_fermi_level": {"−1.5 to 0 eV": 1.29, "−0.3 to 0 eV": 0.6, "0 to 0.3 eV": 0.92, "0 to 1.5 eV": 1.02}, "shares_at_the_fermi_level_percent": {"V 3d": 82, "Pt 5d": 8, "Ga 4p": 3, "the rest": 7}, "states_at_the_fermi_level_per_eV_per_atom_of_its_element": {"V 3d": 0.87, "Pt 5d": 0.51, "Ga 4s": 0.025, "Ga 4p": 0.18}}, "ground_state": {"method": "r²SCAN", "program": "our DFT code", "energy_above_hull_meV_per_atom": 99, "magnetic_order": "ferrimagnetic"}, "notes_on_the_results": {"notes": ["Within 1.5 eV of the Fermi level the density of states, per eV and atom and averaged over about 0.1 eV, is highest (1.82) at −1.20 eV. It stays above half of that from −1.63 to −0.38 eV, which reaches beyond those 1.5 eV. Within 1.5 eV of the Fermi level it is lowest (0.55) at −0.15 eV.", "The remaining notes are on the crystal's structure and ground state.", "Another structure of this formula, one from OQMD in space group Pm-3, lies 90 meV per atom below the crystal."]}, "run_times": {"this_property": ["Our DFT code, r²SCAN single point with density of states (8 atoms, 392 k-points, 2,940-point k-mesh for the density of states, spin-polarised): 4.5 min on 16 vCPUs (Intel Xeon)."]}}